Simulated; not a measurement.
{"formula": "Ba2Cd3In", "space_group": "Cm", "property": "Bader charges", "method": {"name": "r²SCAN, with Bader's analysis of the density", "program": "our DFT code", "known_error": "In our tests on over 100 crystals, our DFT code's and VASP's mean charges of an element differed by 0.01 e in the median, and by about 0.3 e at most, in perchlorates, where our DFT code's match a calculation with all the electrons."}, "notes": ["A Bader charge is not an oxidation state: in a salt it's usually smaller, and in an alloy it also counts how the atoms share the space.", "Our own script averages the atoms' charges, and gives any maximum of the density on a bond between two like atoms of a non-metal or metalloid to those atoms.", "Electrons between the atoms, as in an electride, count as an atom's unless the density has a maximum there."], "values": {"mean_charges_e": {"Ba": 1.19, "Cd": -0.55, "In": -0.72}, "mean_basin_volumes_Å3": {"Ba": 30.6, "Cd": 32.5, "In": 35.4}}, "structure": {"cell": {"a": 12.185, "b": 5.196, "c": 8.548, "beta": 134.18}, "sites": [["Ba", "2a", 0, 0, 0], ["Ba", "2a", 0.0921, 0, 0.5982], ["Cd", "2a", 0.3784, 0, 0.562], ["Cd", "2a", 0.7062, 0, 0.4046], ["Cd", "2a", 0.7101, 0, 0.0166], ["In", "2a", 0.3814, 0, 0.1987]], "relaxed_in": "r²SCAN", "starting_structure": "a calculated one from the Open Quantum Materials Database"}, "ground_state": {"method": "r²SCAN", "program": "our DFT code", "energy_above_hull_meV_per_atom": 2, "magnetic_order": "none"}, "run_times": {"this_property": ["Our DFT code, r²SCAN single point with Bader charges (6 atoms, 500 k-points): 92 s on 4 vCPUs (Intel Xeon)."]}}